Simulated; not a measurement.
{"film": "amorphous In–Ga–Zn oxide (In:Ga:Zn = 4:2:3)", "defect": "one added H", "method": "Plane-wave PAW DFT in VASP 6.6.1, with the potentials In_d, Ga_d_GW, Zn, O and H, at 450 eV, in a periodic amorphous cell of about 72 metal atoms, made self-consistent at the one k-point (¼, ¼, ¼). Each run begins with a rough one in PBEsol, which in a charged cell gives a BRMIX warning, as it starts from neutral atoms. Every run is a single point at a structure that r²SCAN relaxed in our DFT code, in a cell that a learned potential had quenched. A defect's structure is a minimum from a search about one site. It needn't be the lowest there, nor its charge the stable one. The cell has one defect for about 100 O, and a uniform background cancels any charge. Its O are matched to the perfect film's by the least movement, which also names any vacant site, and a distance from the defect is from the nearest of that site and its H. r²SCAN and LAK are meta-GGAs, and HSE06 is a screened hybrid. A quadrupole coupling, as NMR sees it, is C_Q = eQV_zz/h, where V_zz is the largest principal value in size of the electric field gradient at the nucleus, with the atoms at rest and no spin. η is that tensor's asymmetry, from 0 to 1, and near 1 the sign of C_Q means little. Q is 2.85783 for ²H, −25.58 for ¹⁷O, 772 for ¹¹⁵In, 107 for ⁷¹Ga and 122 for ⁶⁷Zn, in mb (Pyykkö, Mol. Phys. 116, 1328, 2018), the last good to 8%. The cores are frozen, so their polarisation is left out. The atoms described are any H, any hydroxyl's O, the nearest metal to any H on metal and, where electrons are trapped, the nearby metal or pair of metals whose spheres gain most s electrons in r²SCAN. Beside an H, those must also match the metals that hold the electrons in our DFT code. If that leaves no O or no metal, the most changed one is added, which is that within 4 Å whose 1s level the defect moves most, up or down. In, Ga and Zn count as bonded to O within 2.65, 2.35 and 2.5 Å, and to H within 2.45, 2.2 and 2.25, and H to O within 1.3.", "film's_making": "The film is modelled by 6 cubic, periodic and stoichiometric cells of 168 atoms, with no surface and no hydrogen of their own. A learned potential cooled each from a melt, at 10 K/ps from 1,900 to 700 K, at no pressure. 2 more of this film's cells were dropped for beginning to crystallise. r²SCAN relaxed the cells to zero pressure, though a cube keeps a shear stress of about 1 GPa, and aged them: it put a vacancy (neutral, and +2) or a proton at each O, or a hydride beside each metal atom, relaxed, undid that and relaxed again, and kept any form that was over 0.04 eV lower with no O–O or metal–metal bond. A wider search can still find lower ones. A sputtered or ALD film isn't made so, and its structure may differ.", "known_errors": "Against PySCF's r²SCAN with all electrons in 11 small molecules, the gradients at In, Ga and Zn were on average 10 to 12% too small with the usual potentials, and 2 to 4% with semicore ones, which free the next s and p shells. With either they were about 4% too small at O, and 3% too large at H. In four cells of amorphous InGaZnO₄, semicore potentials raised In's by 10%, Ga's by 9% and Zn's by 4%. No value here is corrected for that. In five defects' cells with the usual potentials, a cutoff of 600 eV or four k-points moved an element's in r²SCAN by under 1% on average. No larger cell was tried, and no second code has repeated a film.", "lab_check": "Against seven measured couplings of Zn, Ga and O in crystalline oxides and hydroxides, r²SCAN's median miss was 20%, which misses our bar of 15%, LAK's 20% and HSE06's 18%. r²SCAN's were 20 to 26% too small at three Ga, 43% at the one Zn, and up to 17% too large at three O. With semicore potentials, which we tried afterwards, its median miss was 18%. We found none at In or H, or in a film.", "series": "Quadrupole couplings: added H atoms in amorphous In–Ga–Zn oxide (In:Ga:Zn = 4:2:3)", "cell": {"name": "cell 2, site 113", "atoms_with_no_defect": "In32 Ga16 Zn24 O96", "side_Å": 12.93, "film's_density_g/cm³": 6.04}, "charge": "−1", "hydrogen_is": "a hydroxyl", "atoms_within_4_Å_of_the_defect_or_described_below,_by_their_numbers_in_this_cell,_xyz_in_Å": "H 168: 0.00 0.00 0.00; O 109: 0.45 0.81 -0.30; O 113: -1.35 -1.44 -0.79; In 16: 1.26 0.20 -2.28; O 87: 0.69 -2.32 1.06; In 27: 2.30 1.24 0.70; O 95: -2.59 0.79 1.30; In 14: -2.97 -0.16 -0.50; O 136: 1.80 0.21 2.44; Zn 48: -1.31 2.09 1.79; O 121: 2.01 -1.81 -1.61; In 15: -1.41 -2.75 0.91; O 112: -0.38 1.38 -2.93; Ga 44: 1.35 -3.06 -0.47; O 149: 3.12 0.69 -1.20; In 6: -1.06 2.88 -1.67; O 88: -2.76 1.49 -1.84; O 145: -1.12 3.45 0.33; In 3: -1.01 -2.43 -2.68; In 9: 2.23 -1.83 2.43; O 82: 0.29 2.83 2.71; O 159: 0.53 -1.36 -3.66; In 23: -5.44 -0.32 -1.70", "about_this_form": ["Its H is bonded as at charge +1, and metals nearby trap the two further electrons. Except in Ga-rich films with no In, such forms nearly always lie over their site's form at +1 in HSE06, even with the Fermi level at the conduction edge."], "nuclei": [{"nucleus": "²H of atom 168", "is": "a hydroxyl's H", "neighbours_(and_how_many_O_each_metal_has)": "nearest O at 0.974 and 2.12 Å; its O has In at 2.14 Å (5 O), In at 2.22 Å (6 O)", "C_Q_MHz": {"r²SCAN": 0.274, "LAK": 0.274, "HSE06": 0.276}, "η": {"r²SCAN": 0.02, "LAK": 0.02, "HSE06": 0.02}}, {"nucleus": "¹⁷O of atom 109", "is": "a hydroxyl's O", "neighbours_(and_how_many_O_each_metal_has)": "In at 2.14 Å (5 O), In at 2.22 Å (6 O); H at 0.974 Å", "from_the_defect_Å": 0.97, "in_the_perfect_film": "In at 2.08 Å (5 O), In at 2.11 Å (6 O), In at 2.15 Å (5 O)", "moved_from_there_Å": 0.11, "in_the_perfect_film_in_r²SCAN": {"C_Q_MHz": 5.34, "η": 0.23}, "C_Q_MHz": {"r²SCAN": -5.88, "LAK": -6.13, "HSE06": -5.89}, "η": {"r²SCAN": 0.42, "LAK": 0.37, "HSE06": 0.44}}, {"nucleus": "¹¹⁵In of atom 23", "is": "a metal with a share of the trapped electrons", "neighbours": "O at 2.07, 2.21, 2.31 and 2.37 Å; nearest metal In at 2.75 Å", "from_the_defect_Å": 5.71, "in_the_perfect_film": "O at 2.07, 2.08, 2.21, 2.21 and 2.28 Å; nearest metal Ga at 3.07 Å", "moved_from_there_Å": 0.35, "s_electrons_gained_in_r²SCAN": 0.18, "in_the_perfect_film_in_r²SCAN": {"C_Q_MHz": -293, "η": 0.68}, "C_Q_MHz": {"r²SCAN": -324, "LAK": -339, "HSE06": -346}, "η": {"r²SCAN": 0.28, "LAK": 0.25, "HSE06": 0.28}}, {"nucleus": "¹¹⁵In of atom 14", "is": "a metal with a share of the trapped electrons", "neighbours": "O at 2.07, 2.09, 2.13 and 2.61 Å; nearest metal In at 2.75 Å", "from_the_defect_Å": 3.02, "in_the_perfect_film": "O at 2.04, 2.05, 2.15, 2.16 and 2.23 Å; nearest metal Ga at 3.11 Å", "moved_from_there_Å": 1.36, "s_electrons_gained_in_r²SCAN": 0.1, "in_the_perfect_film_in_r²SCAN": {"C_Q_MHz": -158, "η": 0.84}, "C_Q_MHz": {"r²SCAN": -183, "LAK": -198, "HSE06": -198}, "η": {"r²SCAN": 0.97, "LAK": 0.87, "HSE06": 0.91}}], "other_atoms_within_4_Å": {"columns": "the atom (and its neighbours), its distance from the defect in Å, C_Q in MHz in the perfect film in r²SCAN, the same here in r²SCAN, LAK and HSE06, and η here in r²SCAN", "rows": ["O 113 (In3) 2.13 5.77 4.31 4.03 4.52 0.32", "In 16 (6 O) 2.61 -251 162 159 171 0.58", "O 87 (In2Ga) 2.64 6.28 5.72 5.31 5.95 0.24", "In 27 (5 O) 2.71 296 266 261 277 0.23", "O 95 (InZn2) 3.00 3.92 4.16 3.88 4.35 0.70", "O 136 (In3) 3.04 5.67 5.67 5.19 6.01 0.28", "Zn 48 (4 O) 3.05 -32.6 -28.9 -29.2 -30.4 0.82", "O 121 (In2GaZn) 3.15 -2.57 -2.51 -2.39 -2.61 0.88", "In 15 (5 O) 3.22 -162 -169 -168 -179 0.69", "O 112 (In2Ga, was In3Ga) 3.26 2.78 5.04 4.72 5.23 0.39", "Ga 44 (4 O) 3.38 6.6 6.6 6.6 6.7 0.64", "O 149 (In4) 3.42 2.44 2.29 2.12 2.44 0.51", "In 6 (5 O) 3.50 207 312 309 328 0.62", "O 88 (In2GaZn, was In2Ga) 3.63 4.20 1.52 1.37 1.53 0.17", "O 145 (In2Zn2) 3.64 2.60 1.64 1.47 1.79 0.19", "In 3 (6 O) 3.76 203 -207 -207 -218 0.68", "In 9 (5 O) 3.77 -91 122 121 130 0.66", "O 82 (In3Zn) 3.93 -1.96 1.98 -1.90 2.16 0.94", "O 159 (In3Zn) 3.94 -3.31 -3.40 -3.25 -3.52 0.19"]}, "run_times": ["r²SCAN ground state, with core levels and field gradients, in VASP, 2 runs (168 to 169 atoms): 470 to 508 s each on 16 vCPUs (Intel Xeon).", "LAK ground state, with core levels and field gradients, in VASP (169 atoms): 816 s on 16 vCPUs (Intel Xeon).", "HSE06 ground state, with core levels and field gradients, in VASP (169 atoms): 3,107 s on 16 vCPUs (Intel Xeon)."]}